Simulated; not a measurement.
{"formula": "Pd2Au8In", "space_group": "C2/m", "property": "orbital make-up of the electronic states", "method": {"name": "r²SCAN, with Löwdin's projections of the states", "program": "our DFT code", "known_error": "In our tests on 61 crystals, our DFT code and VASP agreed within 0.05 eV on a centre and 1 point on a share nine times in ten, but another choice of orbitals often changes a share by 10 to 60% of itself, and typically moves a centre by 0.1 eV, or by 0.3 for an early metal's d and 0.7 for a metal's p."}, "notes": ["Our DFT code projects the states on free atoms' orbitals, made orthogonal by Löwdin's method, and our own script averages over energy, so counts and shares are approximate.", "A shell's centre is the mean energy of the middle 80% of its filled states, over all its element's atoms, and its marks are the means around their 10% and 90% points. Its count includes its share of the bonds, so a formally empty shell has one too.", "Energies are from the Fermi level, and states are counted down to −12 eV, or −17 for In 5s and In 5p. A shell may have gaps between its marks, so its centre is a mean and needn't be a level. Weight in a distant band can pull a mark far out, and the centre too.", "Densities of states are of both spins, and are converged to about 5%, except beside narrow peaks and in dips. Those at the Fermi level are averaged over about 0.1 eV, so beside a steep edge they take in its tail.", "These states are calculated without spin–orbit coupling, which would split Au 5d and In 5p."], "caution": "Some of these results are doubtful; see the notes after them.", "values": {"filled_shells": {"Pd 4d": {"electrons_per_atom": 9.5, "centre_eV": -2.2, "lower_mark_eV": -4.9, "upper_mark_eV": -0.9}, "Au 5d": {"electrons_per_atom": 9.7, "centre_eV": -4.45, "lower_mark_eV": -6.3, "upper_mark_eV": -2.3}, "In 5s": {"electrons_per_atom": 1.3, "centre_eV": -6.45, "lower_mark_eV": -9.3, "upper_mark_eV": -1.0}, "In 5p": {"electrons_per_atom": 2.4, "centre_eV": -4.55, "lower_mark_eV": -7.6, "upper_mark_eV": -0.6}}, "states_at_the_fermi_level_per_eV_per_atom": 0.33, "mean_states_per_eV_per_atom_in_ranges_from_the_fermi_level": {"−1.5 to 0 eV": 0.69, "−0.3 to 0 eV": 0.35, "0 to 0.3 eV": 0.32, "0 to 1.5 eV": 0.29}, "shares_at_the_fermi_level_percent": {"Au 5d": 22, "Pd 4d": 22, "In 5p": 11, "In 5s": 4, "the rest": 41}, "states_at_the_fermi_level_per_eV_per_atom_of_its_element": {"Pd 4d": 0.4, "Au 5d": 0.1, "In 5s": 0.16, "In 5p": 0.4}}, "structure": {"cell": {"a": 14.689, "b": 4.142, "c": 6.513, "beta": 106.4}, "sites": [["Pd", "4i", 0.273, 0, 0.3628], ["Au", "4i", 0.0952, 0, 0.4561], ["Au", "4i", 0.1829, 0, 0.9105], ["Au", "4i", 0.3602, 0, 0.8088], ["Au", "4i", 0.4526, 0, 0.2739], ["In", "2a", 0, 0, 0]], "relaxed_in": "r²SCAN", "starting_structure": "a calculated one from the Alexandria database"}, "ground_state": {"method": "r²SCAN", "program": "our DFT code", "energy_above_hull_meV_per_atom": 59, "magnetic_order": "none"}, "notes_on_the_results": {"notes": ["Within 1.5 eV of the Fermi level the density of states, per eV and atom and averaged over about 0.1 eV, is highest (1.48) at −1.30 eV. Within 1.5 eV of the Fermi level it is lowest (0.26) at +1.45 eV.", "The rest of the states lies in shells that aren't named, such as most elements' outer s, or in no orbital, as between the atoms. At the Fermi level it is so large that the named shells are a poor description. Most metals' empty p shells aren't projected on, so their neighbours' counts and shares take in part of that weight."]}, "run_times": {"this_property": ["Our DFT code, r²SCAN single point with density of states (11 atoms, 486 k-points, 3,179-point k-mesh for the density of states): 79 s on 16 vCPUs (AMD EPYC)."]}}